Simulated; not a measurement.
{"formula": "Rb3YbV2O8", "space_group": "P-3m1", "property": "orbital make-up of the electronic states", "method": {"name": "r²SCAN, with Löwdin's projections of the states", "program": "our DFT code", "known_error": "In our tests on 61 crystals, our DFT code and VASP agreed within 0.05 eV on a centre and 1 point on a share nine times in ten, but another choice of orbitals often changes a share by 10 to 60% of itself, and typically moves a centre by 0.1 eV, or by 0.3 for an early metal's d and 0.7 for a metal's p."}, "notes": ["Our DFT code projects the states on free atoms' orbitals, made orthogonal by Löwdin's method, and our own script averages over energy, so counts and shares are approximate.", "A shell's centre is the mean energy of the middle 80% of its filled states, over all its element's atoms, and its marks are the means around their 10% and 90% points. Its count includes its share of the bonds, so a formally empty shell has one too.", "What a shell has below the lowest energy that is counted, as in the 2s bands of N, O and F, is left out, so its count can be short.", "Energies are from the valence-band top, and states are counted down to −12 eV, or −17 for Rb 4p. A shell may have gaps between its marks, so its centre is a mean and needn't be a level. Weight in a distant band can pull a mark far out, and the centre too.", "The shares of the highest filled and the lowest empty state are means over any states that are degenerate with them. Those within 0.3 eV can differ, since a flatter band nearby can outweigh that state.", "The rest of the states lies in shells that aren't named, such as most elements' outer s, or in no orbital, as between the atoms. Most metals' empty p shells aren't projected on, so their neighbours' counts and shares take in part of that weight.", "The d shell of Yb is wide enough to take in part of the neighbours' states, so its weight in the filled states can be too high.", "These states are calculated without spin–orbit coupling, which would split Rb 4p and Yb 4f.", "The remaining notes are on the crystal's structure and ground state.", "r²SCAN binds trivalent Yb too weakly, by about 0.6 eV for each Yb atom beyond its usual error, and divalent YbCl₂ by 0.4, in our tests against measurement. It also puts Yb's filled 4f levels too high, which narrows the gap of a compound of divalent Yb or closes it.", "Beside the open 4f shell of trivalent Ce, Eu or Yb, the gap in r²SCAN usually opens at the 4f levels, and was 4 to 8 times too narrow in our tests on five oxides.", "With spin–orbit coupling a gap in r²SCAN is usually too narrow, so it needn't be nearer the real one than the gap without.", "r²SCAN can choose the wrong magnetic order, or give one to a crystal that really has none."], "caution": "The crystal's structure or ground state is in some doubt; see the notes after the results.", "values": {"filled_shells": {"Rb 4p": {"electrons_per_atom": 5.9, "centre_eV": -9.01, "lower_mark_eV": -9.3, "upper_mark_eV": -8.8}, "Yb 5d": {"electrons_per_atom": 1.2, "centre_eV": -2.82, "lower_mark_eV": -5.8, "upper_mark_eV": -1.3}, "Yb 4f": {"electrons_per_atom": 13.0, "centre_eV": -1.22, "lower_mark_eV": -2.4, "upper_mark_eV": -0.2}, "V 3d": {"electrons_per_atom": 3.0, "centre_eV": -3.09, "lower_mark_eV": -3.7, "upper_mark_eV": -2.3}, "O 2p": {"electrons_per_atom": 4.9, "centre_eV": -2.02, "lower_mark_eV": -3.5, "upper_mark_eV": -0.6}}, "shares_within_0.3_eV_of_the_valence_band_top_percent": {"Yb 4f": 79, "O 2p": 19, "V 3d": 1, "the rest": 1}, "shares_within_0.3_eV_of_the_conduction_band_bottom_percent": {"Yb 4f": 91, "O 2p": 7, "V 3d": 1, "the rest": 1}, "shares_of_the_highest_filled_state_percent": {"Yb 4f": 72, "O 2p": 26, "the rest": 1}, "shares_of_the_lowest_empty_state_percent": {"Yb 4f": 94, "O 2p": 3, "V 3d": 1, "the rest": 1}, "other_spins_edge_below_the_valence_band_top_eV": 0.36, "other_spins_edge_above_the_conduction_band_bottom_eV": 2.5, "top_and_bottom_have_opposite_spins": false}, "structure": {"cell": {"a": 5.965, "c": 7.821}, "sites": [["Rb", "1a", 0, 0, 0], ["Rb", "2d", "1/3", "2/3", 0.2999], ["Yb", "1b", 0, 0, 0.5], ["V", "2d", "1/3", "2/3", 0.7397], ["O", "2d", "1/3", "2/3", 0.9505], ["O", "6i", 0.175, 0.825, 0.6652]], "relaxed_in": "r²SCAN", "starting_structure": "a calculated one from the Alexandria database"}, "ground_state": {"method": "r²SCAN", "program": "our DFT code", "energy_above_hull_meV_per_atom": 0, "magnetic_order": "ferromagnetic", "kind_of_order_is_decided_in_this_method": false}, "notes_on_the_results": {"notes": ["The highest energy at which Rb 4p holds most of the states is −8.78 eV, and the next band begins 4.85 eV above that.", "The remaining notes are on the crystal's structure and ground state.", "The magnetic order is undecided, since the lowest states are too close to rank with confidence."]}, "run_times": {"this_property": ["Our DFT code, r²SCAN single point with density of states (14 atoms, 144 k-points, 847-point k-mesh for the density of states, spin-polarised): 60 s on 16 vCPUs (Intel Xeon)."]}}